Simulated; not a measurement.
{"series": "Si in place of Co at the grain boundaries of CoAl (CsCl type)", "what_changes": "the boundary", "about": "These values are gathered from the members' own records, and the series may have further members that aren't given here. A pair of members is compared in the methods that have both. The methods disagree on it if two put it in opposite orders, each by more than any stated margin, and it's otherwise too close to tell if one is within that margin. Signs are counted likewise. A percentage is null where the mean size is within the margin. Agreement between methods doesn't show that they're right.", "quantities": [{"quantity": "segregation energy, in eV: the guest's lowest form at the boundary less its lowest in the bulk, so negative where it's bound", "methods_and_checks": ["A guest is kept to its named sort of site, in the bulk too, though it may prefer another. In our tests on 6 cases in conducting compounds, twice the area moved the lowest segregation energy by 0.03 eV on average (3% of the mean size, and at most 0.05 eV), and the change in the work of separation by 0.02 eV on average (2% of the mean size, and at most 0.03 eV). Harder searches on other potentials found a form over 0.05 eV lower, in the bulk or at the boundary, in 1 of 20 random cases, and on the faces in 1 of 20. The wider cells were of NiAl, RuAl and TiN, the searches were in those, ZrN and TaN, and neither had a silicide or an antisite. Too few measurements could be compared to pass or fail our segregation energies in conducting compounds. Against the only one, a loosely measured free energy in NiAl, r²SCAN bound the guest too strongly, by 438% of the measured size."], "members": [{"member": "Σ3 (112)[1-10] symmetric tilt boundary"}, {"member": "Σ5 (310)[001] symmetric tilt boundary"}, {"member": "Σ9 (221)[1-10] symmetric tilt boundary"}]}, {"quantity": "change in the ideal work of separation, in eV for each guest, when the boundary is parted into two free faces, with the guest in its lowest form on or just under either face", "methods_and_checks": ["A guest is kept to its named sort of site, in the bulk too, though it may prefer another. In our tests on 6 cases in conducting compounds, twice the area moved the lowest segregation energy by 0.03 eV on average (3% of the mean size, and at most 0.05 eV), and the change in the work of separation by 0.02 eV on average (2% of the mean size, and at most 0.03 eV). Harder searches on other potentials found a form over 0.05 eV lower, in the bulk or at the boundary, in 1 of 20 random cases, and on the faces in 1 of 20. The wider cells were of NiAl, RuAl and TiN, the searches were in those, ZrN and TaN, and neither had a silicide or an antisite. Too few measurements could be compared to pass or fail our changes to cohesion in conducting compounds. r²SCAN had the right sign for 0 of 2 guests that mechanical tests find to strengthen NiAl's boundaries, or for 2 of 2 with the guest left where the cut finds it. No other compound was checked."], "members": [{"member": "Σ3 (112)[1-10] symmetric tilt boundary"}, {"member": "Σ5 (310)[001] symmetric tilt boundary"}, {"member": "Σ9 (221)[1-10] symmetric tilt boundary"}]}]}